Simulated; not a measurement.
{"formula": "GaAsO4", "space_group": "P3_121", "property": "the elastic constants, and the bulk, shear and Young's moduli", "method": {"name": "small strains, starting from the crystal as relaxed in optB88-vdW", "program": "VASP 6.6.1", "run_in": "optB88-vdW", "as_run": ["VASP strained the relaxed crystal, in optB88-vdW."], "by_quantity": ["bulk modulus: optB88-vdW, Hill's mean"], "in_general": "The cell is strained slightly along each independent direction, its atoms are relaxed, and the elastic constants are read from the stresses, in the ground state's own method and magnetic order. The moduli are Hill's means for a dense polycrystal at 0 K. They say how a perfect crystal gives at first, and nothing of when it yields or breaks. Our DFT code, VASP or ABINIT gives the forces and stresses, and our own scripts fit the constants to them. Outside our DFT code they also relax the atoms, and they correct VASP's stress for its cutoff."}, "notes": ["VASP strained the relaxed crystal, in optB88-vdW."], "values": {"bulk_modulus_in_GPa": 38, "shear_modulus_in_GPa": 21, "Young's_modulus_in_GPa": 54}, "structure": {"cell": {"a": 4.983, "c": 11.532}, "sites": [["Ga", "3a", 0.4478, 0, "1/3"], ["As", "3b", 0.4454, 0, "5/6"], ["O", "6c", 0.0687, 0.6765, 0.2854], ["O", "6c", 0.0898, 0.6988, 0.7971]], "relaxed_in": "optB88-vdW", "starting_structure": "a measured one from the Crystallography Open Database"}, "notes_on_the_results": {"notes": ["Elastic constants in GPa (atoms relaxed under strains of about 1%, x along a and y in the plane of a and b): C₁₁ = 54.5, C₁₂ = 22.6, C₁₃ = 25.8, C₃₃ = 98.9, C₄₄ = 25.7, C₁₄ = −3.0.", "A polycrystal, by Hill's mean: bulk modulus 38.1 GPa, shear modulus 21.4 GPa, Young's modulus 54.1 GPa, Poisson's ratio 0.26."]}, "run_times": {"this_calculation": ["The learned potential PET-OMat, finite-difference Hessian to precondition DFT's relaxation, 5 runs (18 atoms): 9 to 13 s each on 4 vCPUs (Intel Xeon), summing to 57 s.", "VASP, optB88-vdW relaxation in a fixed cell for the elastic constants, 5 runs (18 atoms, 72 k-points): from 78 s (2 steps) to 5.3 min (5 steps) on 32 vCPUs, summing to 19 min.", "Together these used 10 vCPU-hours."]}}